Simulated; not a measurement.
{"formula": "BiNi2SnO6", "space_group": "R3", "property": "electric field gradients and quadrupole couplings", "method": {"name": "r²SCAN+U (U = 2.4 eV on Ni)", "program": "our DFT code", "known_error": "In our tests on 74 crystals, none a known magnet or with a U, 83 quadrupole couplings lay typically 10% from the measured ones, but small ones can be far off, and in four salts with nearly degenerate d orbitals Fe's Mössbauer splittings were mostly 1.6 to 3 times too large."}, "notes": ["The gradients are for atoms at rest. Vzz is the tensor's principal value of largest size. A coupling is the size of eQVzz/h, for the isotope's tabulated quadrupole moment Q (Stone, IAEA, INDC(NDS)-0833, 2021, and for Bi arXiv:2503.19488). A site's number counts its element's sites in the structure's order. The gradients are calculated with harder PAW data than usual, which can change the gradients at elements other than Bi by about a tenth.", "Spin–orbit coupling is left out, which can move the gradients at and beside Bi and Sn. In our tests it moved some heavy elements' by next to nothing, and Bi's in Bi₂Se₃ by over half.", "The gradients are those of the magnetic state, whose order, uneven filling of the orbitals or slight distortion can give a site a gradient or an asymmetry that the structure's symmetry forbids. Where it makes a site's atoms differ, the largest is given. An NQR line leaves out the hyperfine field of that order, which would split it.", "The remaining notes are on the crystal's structure and ground state.", "In our tests on oxides of divalent Mn or Ni, the gap in r²SCAN with a U was mostly too narrow, by up to 1.8 eV.", "r²SCAN+U can choose the wrong magnetic order, or give one to a crystal that really has none."], "caution": "Some of these results are doubtful; see the notes after them.", "structure": {"cell": {"a": 5.344, "c": 14.21}, "sites": [["Bi", "3a", 0, 0, 0], ["Ni", "3a", 0, 0, 0.2099], ["Ni", "3a", 0, 0, 0.7147], ["Sn", "3a", 0, 0, 0.5077], ["O", "9b", 0.0272, 0.3552, 0.7819], ["O", "9b", 0.0644, 0.703, 0.2778]], "relaxed_in": "r²SCAN+U (U = 2.4 eV on Ni)", "starting_structure": "a calculated one from the Alexandria database"}, "values": {"sites": {"Bi": {"Vzz_1e21_V_per_m2": 13.3, "asymmetry": 0.0, "Vzz_axis": "along c", "isotope": "209Bi", "quadrupole_coupling_size_MHz": 136, "highest_NQR_line_MHz": 22.7}, "Ni1": {"Vzz_1e21_V_per_m2": -0.121, "asymmetry": 0.0, "isotope": "61Ni", "quadrupole_coupling_size_MHz": 0.475, "highest_NQR_line_MHz": 0.238}, "Ni2": {"Vzz_1e21_V_per_m2": 0.26, "asymmetry": 0.0, "isotope": "61Ni", "quadrupole_coupling_size_MHz": 1.0, "highest_NQR_line_MHz": 0.5}, "Sn": {"Vzz_1e21_V_per_m2": 4.41, "asymmetry": 0.0}, "O1": {"Vzz_1e21_V_per_m2": 5.9, "asymmetry": 0.48, "isotope": "17O", "quadrupole_coupling_size_MHz": 3.65, "highest_NQR_line_MHz": 1.05}, "O2": {"Vzz_1e21_V_per_m2": 5.41, "asymmetry": 0.52, "isotope": "17O", "quadrupole_coupling_size_MHz": 3.35, "highest_NQR_line_MHz": 0.96}}}, "ground_state": {"method": "r²SCAN+U", "program": "our DFT code", "energy_above_hull_meV_per_atom": 66, "magnetic_order": "antiferromagnetic"}, "notes_on_the_results": {"notes": ["By Löwdin's projections, Bi's p orbital along the axis of Vzz holds 0.54 electrons, and the two across it 0.55 each on average. These counts move charge from anions to cations, so they compare only between sites with like neighbours, and to about 0.03 electron. In our tests an imbalance of under 0.2 electron followed the gradient poorly.", "The gradient at Ni1 and Ni2 is less sure than the known error says. In our repeats of gradients over 0.3 × 10²¹ V/m² that passed our other checks, our DFT code's and VASP's sizes differed by over a quarter at 17 of 48 sites of Ni and 12 of 44 of Ir, against 4% of all others.", "The remaining notes are on the crystal's structure and ground state.", "The electrons with a U may settle in several states, and this is the lowest that a search found in this cell."]}, "run_times": {"this_property": ["Our DFT code, r²SCAN+U single point with electric field gradients (20 atoms, 400 k-points, spin-polarised, 800 eV cutoff): 1.7 min on 16 vCPUs (AMD EPYC).", "Our DFT code, r²SCAN+U single point (20 atoms, 400 k-points, spin-polarised): 96 s on 16 vCPUs (AMD EPYC).", "Together these used 53 vCPU-minutes."]}}